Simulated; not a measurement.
{"formula": "VWPt14", "space_group": "P4/mmm", "property": "orbital make-up of the electronic states", "method": {"name": "r²SCAN, with Löwdin's projections of the states", "program": "our DFT code", "known_error": "In our tests on 61 crystals, our DFT code and VASP agreed within 0.05 eV on a centre and 1 point on a share nine times in ten, but another choice of orbitals often changes a share by 10 to 60% of itself, and typically moves a centre by 0.1 eV, or by 0.3 for an early metal's d and 0.7 for a metal's p."}, "notes": ["Our DFT code projects the states on free atoms' orbitals, made orthogonal by Löwdin's method, and our own script averages over energy, so counts and shares are approximate.", "A shell's centre is the mean energy of the middle 80% of its filled states, over all its element's atoms, and its marks are the means around their 10% and 90% points. Its count includes its share of the bonds, so a formally empty shell has one too.", "Energies are from the Fermi level, and states are counted down to −12 eV, or −17 for V 3d and W 5d. A shell may have gaps between its marks, so its centre is a mean and needn't be a level. Weight in a distant band can pull a mark far out, and the centre too.", "Densities of states are of both spins, and are converged to about 5%, except beside narrow peaks and in dips. Those at the Fermi level are averaged over about 0.1 eV, so beside a steep edge they take in its tail.", "The rest of the states lies in shells that aren't named, such as most elements' outer s, or in no orbital, as between the atoms. Most metals' empty p shells aren't projected on, so their neighbours' counts and shares take in part of that weight.", "These states are calculated without spin–orbit coupling, which would split Pt 5d and W 5d.", "The remaining notes are on the crystal's structure and ground state.", "r²SCAN can give a metal moments that are too large, or that the real one lacks, and can choose the wrong order."], "structure": {"cell": {"a": 5.535, "c": 7.91}, "sites": [["V", "1a", 0, 0, 0], ["W", "1c", 0.5, 0.5, 0], ["Pt", "1b", 0, 0, 0.5], ["Pt", "1d", 0.5, 0.5, 0.5], ["Pt", "2e", 0, 0.5, 0.5], ["Pt", "2f", 0, 0.5, 0], ["Pt", "8r", 0.2501, 0.2501, 0.2401]], "relaxed_in": "r²SCAN", "starting_structure": "a calculated one from the Alexandria database"}, "values": {"filled_shells": {"V 3d": {"electrons_per_atom": 3.7, "centre_eV": -2.32, "lower_mark_eV": -5.8, "upper_mark_eV": -0.3}, "W 5d": {"electrons_per_atom": 4.7, "centre_eV": -4.05, "lower_mark_eV": -6.9, "upper_mark_eV": -0.9}, "Pt 5d": {"electrons_per_atom": 8.9, "centre_eV": -3.62, "lower_mark_eV": -6.3, "upper_mark_eV": -0.8}}, "states_at_the_fermi_level_per_eV_per_atom": 0.95, "mean_states_per_eV_per_atom_in_ranges_from_the_fermi_level": {"−1.5 to 0 eV": 1.06, "−0.3 to 0 eV": 1.09, "0 to 0.3 eV": 0.83, "0 to 1.5 eV": 0.71}, "shares_at_the_fermi_level_percent": {"Pt 5d": 79, "V 3d": 9, "W 5d": 5, "the rest": 6}, "states_at_the_fermi_level_per_eV_per_atom_of_its_element": {"V 3d": 1.42, "W 5d": 0.82, "Pt 5d": 0.86}}, "ground_state": {"method": "r²SCAN", "program": "our DFT code", "energy_above_hull_meV_per_atom": 24, "magnetic_order": "antiferromagnetic"}, "notes_on_the_results": {"notes": ["Within 1.5 eV of the Fermi level the density of states, per eV and atom and averaged over about 0.1 eV, is highest (1.18) at −0.50 eV. Within 1.5 eV of the Fermi level it is lowest (0.49) at +0.55 eV."]}, "run_times": {"this_property": ["Our DFT code, r²SCAN single point with density of states (32 atoms, 147 k-points, 720-point k-mesh for the density of states, spin-polarised): 6.3 min on 16 vCPUs (Intel Xeon)."]}}